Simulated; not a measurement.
{"formula": "Sr3LaFe2Ta2O12", "space_group": "P1", "property": "orbital make-up of the electronic states", "method": {"name": "r²SCAN+U (U = 2.5 eV on Fe), with Löwdin's projections of the states", "program": "our DFT code", "known_error": "In our tests on eleven compounds of Cr to Ni, VASP's U, which acts on other orbitals than our DFT code's, gave the d states 1 to 9 points more of the valence edge, in one made the lowest empty state another band's, and moved the d states' centre up by up to 0.4 eV and the anion's p down by up to 0.6 in the five where those were compared, while another choice of orbitals often changes a share by 10 to 60% of itself."}, "notes": ["Our DFT code projects the states on free atoms' orbitals, made orthogonal by Löwdin's method, and our own script averages over energy, so counts and shares are approximate.", "A shell's centre is the mean energy of the middle 80% of its filled states, over all its element's atoms, and its marks are the means around their 10% and 90% points. Its count includes its share of the bonds, so a formally empty shell has one too.", "What a shell has below the lowest energy that is counted, as in the 2s bands of N, O and F, is left out, so its count can be short.", "Energies are from the valence-band top, and states are counted down to −12 eV. A shell may have gaps between its marks, so its centre is a mean and needn't be a level. Weight in a distant band can pull a mark far out, and the centre too.", "The U lowers the filled states of the shell that it acts on and raises the empty ones, so these figures depend on its size.", "The shares of the highest filled and the lowest empty state are means over any states that are degenerate with them. Those within 0.3 eV can differ, since a flatter band nearby can outweigh that state.", "The rest of the states lies in shells that aren't named, such as most elements' outer s, or in no orbital, as between the atoms. Most metals' empty p shells aren't projected on, so their neighbours' counts and shares take in part of that weight.", "The empty d shell of Sr is projected on for the shares, and not for the counts.", "The d shells of Sr and La are wide enough to take in part of the neighbours' states, so their weight in the filled states can be too high.", "The f shell of La is empty in the free atom, so its count is mixed in from other states, and its weight in the filled states depends much on the projection.", "These states are calculated without spin–orbit coupling, which would split Ta 5d.", "The remaining notes are on the crystal's structure and ground state.", "In our tests on oxides, the gap in r²SCAN with a U missed measured ones by 0.5 eV on average, and was about as often too wide as too narrow.", "r²SCAN+U can choose the wrong magnetic order, or give one to a crystal that really has none."], "caution": "The crystal's structure or ground state is in some doubt; see the notes after the results.", "structure": {"cell": {"a": 5.643, "b": 5.644, "c": 8.007, "alpha": 90.42, "beta": 89.85, "gamma": 89.47}, "sites": [["Sr", "1a", 0, 0, 0], ["Sr", "1a", 0.0137, 0.9534, 0.4967], ["Sr", "1a", 0.5029, 0.4524, 0.4963], ["La", "1a", 0.5087, 0.5134, 0.0052], ["Fe", "1a", 0.0069, 0.4782, 0.7491], ["Fe", "1a", 0.5054, 0.9779, 0.2493], ["Ta", "1a", 0.0068, 0.4749, 0.2521], ["Ta", "1a", 0.5039, 0.9794, 0.7462], ["O", "1a", 0.076, 0.4711, 0.9992], ["O", "1a", 0.2079, 0.1919, 0.2724], ["O", "1a", 0.2331, 0.2005, 0.72], ["O", "1a", 0.2822, 0.704, 0.7173], ["O", "1a", 0.2841, 0.6767, 0.2755], ["O", "1a", 0.445, 0.9566, 0.9885], ["O", "1a", 0.5705, 0.9868, 0.5091], ["O", "1a", 0.7229, 0.2527, 0.7885], ["O", "1a", 0.7236, 0.2787, 0.207], ["O", "1a", 0.7716, 0.7463, 0.783], ["O", "1a", 0.7949, 0.7516, 0.2151], ["O", "1a", 0.9488, 0.4806, 0.496]], "relaxed_in": "r²SCAN+U (U = 2.5 eV on Fe)", "starting_structure": "a calculated one from the Materials Project"}, "values": {"filled_shells": {"La 5d": {"electrons_per_atom": 1.1, "centre_eV": -4.66, "lower_mark_eV": -6.4, "upper_mark_eV": -3.0}, "La 4f": {"electrons_per_atom": 0.2, "centre_eV": -3.65, "lower_mark_eV": -5.7, "upper_mark_eV": -2.4}, "Fe 3d": {"electrons_per_atom": 5.9, "centre_eV": -5.47, "lower_mark_eV": -8.5, "upper_mark_eV": -1.1}, "Ta 5d": {"electrons_per_atom": 2.4, "centre_eV": -5.57, "lower_mark_eV": -6.7, "upper_mark_eV": -4.0}, "O 2p": {"electrons_per_atom": 5.1, "centre_eV": -4.14, "lower_mark_eV": -6.3, "upper_mark_eV": -2.5}}, "shares_within_0.3_eV_of_the_valence_band_top_percent": {"Fe 3d": 84, "O 2p": 10, "Ta 5d": 3, "Sr 4d": 1, "the rest": 1}, "shares_within_0.3_eV_of_the_conduction_band_bottom_percent": {"Fe 3d": 85, "O 2p": 8, "Ta 5d": 4, "Sr 4d": 1, "the rest": 1}, "shares_of_the_highest_filled_state_percent": {"Fe 3d": 85, "O 2p": 11, "Ta 5d": 2, "the rest": 1}, "shares_of_the_lowest_empty_state_percent": {"Fe 3d": 82, "Ta 5d": 10, "O 2p": 5, "Sr 4d": 1, "La 5d": 1, "the rest": 1}}, "ground_state": {"method": "r²SCAN+U", "program": "our DFT code", "energy_above_hull_meV_per_atom": 5, "magnetic_order": "antiferromagnetic"}, "notes_on_the_results": {"notes": ["The remaining notes are on the crystal's structure and ground state.", "The lowest calculated mixture of competing phases rests on the fitted energy of Fe, with which that metal's compounds are usually off by 0.1 eV for each of its atoms, and seldom by over 0.3. Alloys and other metal-rich compounds of Fe are left out in r²SCAN+U, and one of them might lower the mixture.", "The electrons with a U may settle in several states, and this is the lowest that a search found in this cell."]}, "run_times": {"this_property": ["Our DFT code, r²SCAN+U single point with density of states, 2 runs (40 atoms, 80 k-points, 360-point k-mesh for the density of states, spin-polarised): 19 min each on 16 vCPUs (AMD EPYC).", "Of these, the runs added for the analysis of the shells (methods run: r²SCAN+U) used 5.1 vCPU-hours.", "Of these, the runs added for the analysis of the band edges (methods run: r²SCAN+U) used 5.1 vCPU-hours.", "A calculation may also rest on runs that weren't added for it."]}}